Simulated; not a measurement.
{"material": "amorphous Ta₇₁Hf₂₂Zr₇ oxide", "family": "optical oxide films and glasses", "design": {"base": "Ta", "second": "Zr", "second_percent": 7, "third": "Hf", "third_percent": 22, "fourth": null, "fourth_percent": 0}, "nominal_atomic_percent": {"Hf": 6.56, "O": 70.19, "Ta": 21.16, "Zr": 2.09}, "method": "One cell of this glass, which learned potentials quenched from the melt and DFT then relaxed. One cell's values scatter about the glass's. Springs kept the hot anions from pairing. So fast a quench leaves more disorder than a real glass has, and the composition may really crystallise or unmix. VASP then calculated the cells in r²SCAN+rVV10 at one k-point, without spin. A cell counts as relaxed if no force is over 0.15 eV/Å. A learned potential proposes how the ions follow a strain or a field, and directions in which it slides are pinned. That can leave one cell's modulus a fifth too high. The moduli are Voigt's averages, an upper bound. Neighbours are counted within 1.32 times the cation's usual distance to its three nearest anions, and their means are over the cations. The mean bond length averages each kind of bond's median. The formation energy is from the elements' crystals and molecules, whose runs had their own cutoff and k-meshes, with no correction. The electrons' responses are plain r²SCAN's. The spectrum is of independent electrons on a finer mesh, with the empty bands raised by HSE06's shift. Tauc's line is fitted where α is 30,000 to 200,000 per cm, and no gap is given where it ends well below the cells' lowest transitions. The index is at 633 nm, from ε∞ in a finite field, with that spectrum's dispersion.", "check_against_measurements": {"summary": "Against measurements on dense films and bulk glasses of oxides and oxynitrides, this method's mean error, and its root-mean-square error in a change, were: density 1% low and 5% (45 cases); Young's modulus 18% low and 21% (29 cases); index 1% high and 3% (34 cases); dielectric constant κ 3% low and 37% (76 cases); Tauc gap 13% low and 23% (31 cases, and 1 with no value). Over amorphous materials of all sorts, they were 1% high and 2% for 50 bond lengths, and 1% high and 13% for 53 coordination numbers. No formation energy or thermal conductivity was compared.", "properties": {"density": {"bar": "met", "least_change_taken_as_resolved": "12%"}, "Young's modulus": {"bar": "missed, with an error in a change of 21% (23% among films), against a bar of 11% and 64% for predicting no change", "least_change_taken_as_resolved": "26%"}, "refractive index": {"bar": "missed, with an error in a change of 4.1% among films, against a bar of 3.5% and 19% for predicting no change", "least_change_taken_as_resolved": "7%"}, "dielectric constant κ": {"bar": "missed, with an error in a change of 37% (45% among films), against a bar of 15% and 90% for predicting no change", "least_change_taken_as_resolved": "57%"}, "Tauc gap": {"bar": "missed, with an error in a change of 23%, against a bar of 9% and 39% for predicting no change", "least_change_taken_as_resolved": "26%"}, "mean bond length": {"bar": "missed, with an error in a change of 2.7% among films, against a bar of 2% and 22% for predicting no change", "least_change_taken_as_resolved": "4%"}, "mean coordination number": {"bar": "missed, with an error in a change of 13% (15% among films), against a bar of 10% and 69% for predicting no change", "least_change_taken_as_resolved": "17%"}}}, "atoms_in_the_cell": {"Hf": 7, "O": 73, "Ta": 22, "Zr": 2}, "density_g_per_cm3": 7.647, "mean_coordination": 5.871, "mean_bond_length_angstrom": 2.006, "formation_energy_ev_per_atom": -3.18, "static_dielectric_constant": 20.259, "refractive_index": 2.09, "tauc_gap_ev": 4.81, "electronic_dielectric_constant": 4.198, "hse06_gap_between_levels_at_gamma_ev": 4.844, "failures": ["It gave no elastic constants. They came out unstable, which this method's noise can cause."], "structure_from_the_learned_potential": {"cubic_cell_side_angstrom": 11.33, "positions_angstrom": {"Hf": [[3.229, 8.62, 2.377], [4.18, 5.934, 7.241], [4.87, 5.182, 3.46], [5.54, 1.211, 11.282], [0.764, 11.323, 3.341], [4.023, 10.301, 7.911], [7.496, 3.994, 0.897]], "O": [[5.185, 3.707, 6.987], [6.528, 5.212, 2.246], [10.826, 9.86, 3.569], [11.294, 6.375, 7.318], [8.174, 7.954, 10.617], [4.639, 2.852, 9.831], [6.488, 10.604, 11.199], [5.726, 0.787, 4.499], [3.225, 4.604, 8.257], [2.44, 7.033, 6.713], [2.968, 8.381, 0.404], [0.788, 8.364, 5.512], [0.962, 1.225, 4.914], [4.921, 9.805, 2.735], [1.361, 0.758, 10.726], [10.45, 1.832, 9.742], [2.971, 0.595, 3.748], [6.382, 6.364, 4.452], [3.8, 0.412, 0.392], [2.506, 3.62, 11.049], [5.792, 7.979, 10.232], [5.582, 3.176, 0.78], [7.723, 8.731, 1.805], [4.184, 7.99, 8.124], [3.83, 5.775, 5.247], [10.44, 3.96, 7.274], [3.451, 9.866, 9.894], [8.252, 0.071, 3.681], [7.881, 8.28, 8.2], [5.973, 10.166, 8.528], [8.59, 3.921, 2.72], [1.481, 6.138, 0.616], [6.683, 3.867, 4.571], [9.149, 2.686, 0.718], [9.413, 8.104, 5.407], [1.908, 3.331, 3.013], [10.611, 8.999, 7.775], [7.128, 1.736, 6.329], [9.209, 5.345, 5.266], [0.465, 2.952, 0.732], [0.674, 6.024, 4.629], [7.191, 9.804, 5.918], [2.05, 9.806, 7.565], [8.557, 5.645, 0.443], [1.887, 2.38, 8.557], [0.735, 9.492, 10.895], [8.594, 10.866, 9.477], [9.043, 6.768, 2.987], [3.923, 6.061, 10.412], [10.599, 3.323, 4.269], [3.136, 8.989, 4.443], [11.227, 4.796, 2.143], [10.951, 1.299, 2.496], [4.164, 0.867, 8.439], [0.226, 4.333, 9.747], [1.51, 3.785, 5.788], [4.249, 3.305, 4.119], [6.303, 5.094, 10.649], [7.338, 1.938, 10.379], [4.504, 10.369, 6.043], [6.035, 6.13, 8.094], [6.361, 1.016, 1.709], [10.693, 6.87, 9.968], [9.329, 11.008, 6.404], [3.638, 1.979, 6.144], [1.395, 7.81, 3.041], [10.625, 7.905, 1.2], [1.813, 7.611, 9.337], [3.706, 4.74, 1.588], [9.033, 11.302, 0.799], [3.669, 6.803, 3.09], [1.975, 10.341, 1.903], [8.606, 5.468, 8.904]], "Ta": [[7.112, 6.438, 9.526], [3.714, 2.687, 8.062], [7.894, 5.452, 3.925], [4.374, 4.322, 11.094], [8.956, 1.072, 10.622], [1.006, 8.302, 7.441], [3.86, 7.89, 9.972], [2.308, 10.622, 11.319], [1.673, 4.392, 1.397], [8.831, 7.418, 1.068], [10.36, 3.104, 2.28], [2.354, 7.16, 4.762], [2.325, 2.504, 4.717], [10.482, 5.345, 8.627], [7.776, 0.155, 5.462], [8.924, 9.118, 6.824], [5.632, 2.645, 5.465], [7.179, 9.584, 9.74], [4.354, 10.802, 4.261], [0.697, 7.602, 10.997], [0.852, 2.532, 10.127], [11.013, 4.582, 5.56]], "Zr": [[7.48, 10.758, 1.927], [10.805, 7.935, 3.804]]}}, "structure_relaxed_by_dft": {"cubic_cell_side_angstrom": 11.263, "positions_angstrom": {"Hf": [[3.155, 8.584, 2.342], [4.27, 5.861, 7.212], [4.766, 5.128, 3.361], [5.5, 1.255, 11.206], [0.733, 11.224, 3.364], [4.013, 10.209, 7.815], [7.371, 3.872, 0.853]], "O": [[4.996, 3.774, 6.848], [6.463, 5.094, 2.248], [10.728, 9.749, 3.573], [0.013, 6.26, 7.203], [8.166, 7.959, 10.563], [4.65, 2.679, 9.745], [6.45, 10.587, 11.192], [5.705, 0.774, 4.361], [3.609, 4.666, 8.68], [2.476, 6.924, 6.694], [2.819, 8.404, 0.378], [0.814, 8.264, 5.488], [0.929, 1.197, 4.938], [4.865, 9.761, 2.649], [1.474, 0.795, 10.492], [10.386, 1.804, 9.627], [2.928, 0.609, 3.712], [6.302, 6.231, 4.445], [3.794, 0.424, 0.491], [2.454, 3.589, 10.933], [5.79, 7.944, 10.166], [5.41, 3.194, 0.721], [7.698, 8.752, 1.817], [4.203, 7.918, 8.071], [3.795, 5.689, 5.194], [10.39, 3.871, 7.274], [3.509, 9.837, 9.855], [8.252, 0.153, 3.724], [7.831, 8.252, 8.186], [5.948, 10.171, 8.49], [8.517, 3.848, 2.673], [1.421, 6.11, 0.578], [6.775, 3.713, 4.63], [9.122, 2.7, 0.654], [9.384, 8.003, 5.402], [1.839, 3.317, 3.013], [10.573, 8.905, 7.739], [6.839, 1.568, 6.468], [9.19, 5.308, 5.243], [0.468, 2.872, 0.727], [0.726, 5.937, 4.564], [7.16, 9.648, 5.811], [2.057, 9.725, 7.496], [8.308, 5.653, 0.364], [1.858, 2.602, 8.428], [0.695, 9.518, 10.765], [8.546, 10.833, 9.414], [8.95, 6.678, 2.958], [3.932, 6.196, 10.715], [10.553, 3.293, 4.26], [3.091, 9.006, 4.401], [11.128, 4.772, 2.104], [10.882, 1.258, 2.494], [3.973, 0.829, 8.361], [0.141, 4.348, 9.802], [1.567, 3.772, 5.819], [4.231, 3.248, 4.041], [6.211, 4.985, 10.466], [7.282, 2.027, 10.281], [4.605, 10.316, 5.987], [6.078, 6.154, 8.027], [6.601, 1.27, 1.602], [10.654, 6.9, 9.822], [9.21, 10.955, 6.449], [3.629, 1.909, 6.089], [1.38, 7.776, 3.02], [10.549, 7.853, 1.181], [1.856, 7.558, 9.277], [3.624, 4.701, 1.548], [9.061, 11.243, 0.783], [3.644, 6.794, 3.074], [1.906, 10.303, 1.885], [8.559, 5.444, 8.817]], "Ta": [[7.109, 6.421, 9.533], [3.698, 2.659, 8.018], [7.826, 5.328, 3.926], [4.289, 4.33, 10.843], [8.893, 1.124, 10.557], [1.029, 8.199, 7.415], [3.826, 7.873, 9.917], [2.315, 10.588, 11.242], [1.657, 4.366, 1.359], [8.737, 7.38, 1.098], [10.3, 3.075, 2.275], [2.349, 7.062, 4.738], [2.295, 2.466, 4.685], [10.417, 5.316, 8.578], [7.651, 0.122, 5.482], [8.881, 9.046, 6.805], [5.562, 2.566, 5.396], [7.144, 9.568, 9.717], [4.298, 10.706, 4.2], [0.668, 7.627, 10.943], [0.831, 2.544, 10.044], [10.977, 4.531, 5.584]], "Zr": [[7.516, 10.808, 1.943], [10.724, 7.827, 3.798]]}}, "run_times": ["melt and quench on the learned potential PET-MAD-S 1.6 (with VASP's single points, to correct its pressure), 6 runs (97 to 104 atoms): 6,636 to 8,292 s each on 4 vCPUs (AMD EPYC).", "r²SCAN+rVV10 relaxation in VASP, 6 runs (97 to 104 atoms): 793 to 2,073 s each on 16 vCPUs (AMD EPYC, Intel Xeon).", "r²SCAN response to a field in VASP, 4 runs (97 to 104 atoms): 2,027 to 3,632 s each on 16 vCPUs (AMD EPYC).", "r²SCAN+rVV10 force constants in VASP, 4 runs (97 to 104 atoms): 601 to 743 s each on 16 vCPUs (AMD EPYC, Intel Xeon).", "r²SCAN+rVV10 elastic constants in VASP, with no result: 1,324 s on 16 vCPUs (Intel Xeon).", "HSE06 levels in VASP, 4 runs (97 to 104 atoms): 302 to 600 s each on 16 vCPUs (AMD EPYC, Intel Xeon).", "r²SCAN optical spectrum in VASP, 4 runs (97 to 104 atoms): 622 to 1,558 s each on 16 vCPUs (AMD EPYC, Intel Xeon).", "r²SCAN+rVV10 elastic constants in VASP, 5 runs (97 to 104 atoms): 1,275 to 1,949 s each on 16 vCPUs (AMD EPYC, Intel Xeon)."]}